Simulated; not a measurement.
{"formula": "Co3Sn2S2", "space_group": "R-3m", "property": "pair of antisites", "of": {"defect": "Co and Sn on each other's sites", "charge": 0}, "method": {"name": "r²SCAN supercell, relaxed in a fixed cell", "program": "dft", "known_error": "It wasn't checked against measurement; in our tests larger cells changed it by up to 0.52 eV, and may change it by more where the two atoms aren't neighbours or leave their sites."}, "notes": ["Two nearby atoms of unlike elements, from among Co and Sn, were exchanged in a ferromagnetic supercell of 56 atoms that repeats every 10.7 Å, and all atoms were relaxed in the fixed cell.", "An element's sites are numbered in the order in which the structure lists them.", "The values leave out spin–orbit coupling.", "The remaining notes are on the crystal's structure and ground state.", "r²SCAN can give a metal moments that are too large, or that the real one lacks, and can choose the wrong order.", "r²SCAN puts the magnetic metals Cr, Fe and Co too low in energy beside many of their compounds, so this crystal's energy above the hull may be too high."], "caution": "The crystal's structure or ground state is in some doubt; see the notes after the results.", "structure": {"cell": {"a": 5.362, "c": 13.012}, "sites": [["Co", "9d", 0.5, 0, 0.5], ["Sn", "3a", 0, 0, 0], ["Sn", "3b", 0, 0, 0.5], ["S", "6c", 0, 0, 0.2805]], "relaxed_in": "r²SCAN", "starting_structure": "a measured one from the Crystallography Open Database"}, "values": {"energy_to_exchange_two_nearby_atoms_eV": 4.15}, "ground_state": {"method": "r²SCAN", "program": "dft", "energy_above_hull_meV_per_atom": 20, "magnetic_order": "ferromagnetic", "kind_of_order_is_decided_in_this_method": false}, "notes_on_the_results": {"notes": ["The cheapest pair that stays exchanged is Co–Sn2 (2.68 Å), whose exchange takes 4.15 eV.", "The mean distance to the atoms that were nearest to each site goes from 2.14 to 2.48 Å with Sn on Co's site (2 S) and from 2.72 to 2.68 Å with Co on Sn2's site (1 Sn, 5 Co and 2 S, which end at 2.42 to 2.89 Å).", "The exchanged atoms' moments: Co +2.1 μB, against +0.4 on its own site. Each is counted in a sphere whose size follows the atom's shortest bond, so part of a change can come from that. It changes the crystal's net moment by +2.18 μB.", "A learned potential (PET-OMat) gave DFT its first guesses, and found no other low minimum by pushing the atoms around this pair, leaving aside any in which it goes back. Also relaxed: Co–Sn1 (4.63 Å), 0.77 eV higher. Co–Sn1 (2.66 Å) doesn't count, since on relaxing one of the two atoms goes back to its own site. But the exchange of Co–Sn1 (2.66 Å) then leaves another defect, with an atom of Co 2.3 Å from the nearest Co site. That takes only about 2.4 eV, on the relaxation's k-points and with no further check, so the crystal may disorder more easily than its swap suggests.", "The remaining notes are on the crystal's structure and ground state.", "The magnetic order is undecided, since the lowest states are too close to rank with confidence."]}, "run_times": {"this_property": ["The learned potential PET-OMat, relaxations of a supercell with an antisite pair, 2 runs (56 atoms): 32 s (1 defect position) and 70 s (2 defect positions) on 16 vCPUs (AMD EPYC).", "r²SCAN relaxation in a fixed cell, 5 runs (56 atoms, 16 k-points, spin-polarised): from 1.8 min (4 steps) to 8.8 min (21 steps) on 16 vCPUs (Intel Xeon), summing to 21 min.", "r²SCAN single point, 6 runs (spin-polarised): from 18 s (7 atoms, 12×12×12 k-mesh) to 33 min (56 atoms, 6×6×6 k-mesh) on 16 vCPUs, summing to 47 min.", "r²SCAN single point (7 atoms, 128 k-points, spin-polarised): 9 s on 4 vCPUs (Intel Xeon).", "Together these used 19 vCPU-hours.", "Its runs, timed or not, include those on the perfect crystal."]}}